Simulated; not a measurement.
{"material": "amorphous Ge₁₇Sn₁₄Se₆₉", "nominal_atomic_percent": {"Ge": 17.0, "Se": 69.0, "Sn": 14.0}, "how_its_cells_were_made": "A learned potential (a NEP) cooled 6 melts of about 100 atoms (starting temperature 1200 K) at 0.7 K/ps, under 0.3 GPa, and another, PET-MAD, annealed them. VASP, in r²SCAN+rVV10 without spin, then relaxed each glass's atoms and volume at 0 K. The melts were cooled under a load, which was chosen to bring six trial glasses near their measured densities. So fast a quench leaves more disorder than a real glass has, and the composition may really crystallise or unmix.", "cell": "Number 5 of 6. One cell's values scatter about the glass's.", "atoms_in_the_cell": {"Ge": 17, "Se": 69, "Sn": 14}, "structure": {"method": "A learned potential's quench, last relaxed in r²SCAN+rVV10 by our DFT code.", "cubic_cell_side_angstrom": 14.465, "positions_angstrom": {"Ge": [[10.24, 9.75, 2.14], [7.49, 11.22, 0.67], [14.3, 3.08, 11.72], [6.1, 7.77, 4.15], [8.78, 11.85, 8.36], [0.25, 12.46, 2.2], [6.4, 4.34, 11.2], [0.12, 8.77, 6.75], [3.91, 1.51, 4.28], [6.69, 0.9, 11.06], [12.82, 2.39, 6.48], [14.02, 6.33, 12.75], [4.41, 9.04, 0.78], [0.89, 5.73, 1.41], [2.23, 11.03, 12.63], [13.24, 9.24, 12.28], [9.17, 6.95, 4.02]], "Se": [[7.32, 5.41, 13.14], [8.04, 8.76, 5.11], [10.98, 7.52, 2.57], [4.76, 8.75, 7.45], [4.5, 7.05, 5.81], [9.65, 13.3, 6.65], [11.58, 12.78, 10.07], [8.56, 6.98, 11.9], [14.34, 11.36, 12.33], [4.73, 3.48, 5.37], [1.39, 7.65, 2.64], [4.72, 6.79, 0.46], [12.85, 7.83, 14.14], [1.67, 5.82, 13.59], [8.1, 9.12, 1.42], [13.7, 14.02, 0.73], [13.16, 5.01, 1.62], [2.31, 4.04, 2.29], [8.08, 6.39, 7.62], [4.73, 9.52, 3.12], [13.79, 10.34, 8.38], [14.12, 4.29, 6.18], [11.08, 9.63, 11.44], [4.96, 2.43, 11.57], [12.53, 4.53, 12.26], [2.17, 9.65, 0.09], [10.58, 11.01, 4.1], [7.25, 6.02, 2.95], [1.49, 7.11, 7.71], [3.47, 10.18, 10.72], [12.02, 1.71, 4.3], [2.56, 12.33, 2.78], [4.81, 5.67, 10.09], [11.67, 6.44, 8.73], [7.89, 1.84, 4.22], [3.59, 3.07, 7.38], [4.66, 1.54, 2.04], [8.49, 1.45, 12.56], [6.97, 12.68, 2.56], [5.55, 10.67, 13.89], [1.09, 4.1, 10.0], [9.83, 3.86, 1.37], [11.17, 2.13, 0.51], [9.19, 11.82, 13.64], [10.27, 5.31, 5.39], [7.12, 0.76, 8.71], [6.42, 11.52, 7.95], [3.12, 13.87, 9.13], [13.89, 0.38, 7.26], [1.59, 1.31, 4.51], [13.42, 0.92, 11.33], [4.98, 14.16, 5.45], [10.5, 0.11, 1.56], [13.67, 13.04, 4.25], [0.13, 7.81, 10.96], [7.15, 8.74, 11.23], [6.9, 1.63, 14.35], [8.41, 3.78, 10.04], [9.26, 12.81, 10.48], [13.8, 10.31, 1.7], [7.53, 4.15, 7.91], [1.39, 2.65, 13.52], [12.75, 8.05, 5.45], [9.49, 9.62, 7.92], [11.05, 2.51, 8.06], [6.26, 13.14, 11.85], [2.8, 13.37, 12.84], [11.19, 11.14, 0.4], [1.31, 10.03, 5.19]], "Sn": [[4.74, 0.82, 7.77], [14.27, 2.61, 2.11], [8.0, 0.58, 1.98], [4.5, 13.49, 1.06], [3.64, 6.31, 2.96], [13.18, 10.33, 4.24], [10.0, 3.27, 3.89], [0.62, 0.22, 13.16], [14.06, 5.55, 8.43], [6.31, 7.51, 9.12], [1.77, 13.22, 5.45], [11.72, 9.03, 9.05], [11.48, 14.4, 8.08], [4.88, 12.2, 9.93]]}}, "density": {"method": "The volume that VASP's r²SCAN+rVV10 gave after the learned potential's quench.", "known_error": "It was about 4% under the measured density in 32 chalcogenide glasses and films.", "g_per_cm3": 4.58}, "thermal_conductivity": {"method": "Calculated by the harmonic theory of Allen and Feldman, in r²SCAN+rVV10 without spin, by our plane-wave PAW DFT code. That relaxed the cell's atoms again at its volume, to 0.003 eV/Å, and found its force constants by perturbation theory, at 300 eV and Γ. They were interpolated to 4×4×4 wavevectors, with the long-ranged forces of the Born charges. A mode's diffusivity sums its couplings to the others by the heat flux, and we gave that sum's delta function a Gaussian's standard deviation of 0.37 meV, which is four spacings of the lower half of the modes. The modes have Bose–Einstein statistics, and the structure is frozen at every temperature. Anharmonicity, the long free paths of sound waves, any electrons' heat and a film's interfaces are left out.", "known_error": "It usually reads low, and it failed its check on changes. For about 35 chalcogenide glasses and films at room temperature, it gave a median of about 0.75 of the measured value, and 0.6 to 1.15 for eight in ten. Most bulk selenides read about 0.7, as did Ge₂Sb₂Te₅, the best-measured film, while one laboratory's films and two Te-rich glasses mostly read high. It followed the changes among bulk Ge–Ga–Se glasses, but among like tellurides it did worse than assuming none. Other temperatures are unchecked, and many such glasses soften or crystallise below 600 K.", "at_300_k_w_per_m_k": 0.146, "along_x_y_and_z_at_300_k_w_per_m_k": [0.131, 0.164, 0.143], "by_temperature_w_per_m_k": {"100 K": 0.132, "150 K": 0.14, "200 K": 0.143, "250 K": 0.145, "300 K": 0.146, "400 K": 0.147, "500 K": 0.148, "600 K": 0.148}}, "dielectric_response": {"method": "Perturbation theory in r²SCAN+rVV10 by our DFT code, on one shifted k-point, with the ions' part from the harmonic modes at Γ. One soft mode can dominate that part in a cell.", "known_error": "These weren't checked against measurements, and defect levels in a quenched cell's gap can inflate them. In 99 chalcogenide cells the electronic constant was a median 6% above that of a method in VASP, and the static one 9%.", "electronic_dielectric_constant": 7.51, "static_dielectric_constant": 14.0, "mean_born_charges_e": {"Ge": 2.52, "Se": -1.22, "Sn": 2.98}}, "run_times": ["r²SCAN+rVV10 relaxation, perturbation theory with a field and Allen–Feldman sums in our DFT code (100 atoms): 926 s on 16 vCPUs (AMD EPYC)."]}